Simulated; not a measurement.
{"formula": "CePa2O7", "space_group": "R-3m", "property": "electric field gradients and quadrupole couplings", "method": {"name": "r²SCAN", "program": "dft", "known_error": "In our tests on 74 crystals, 83 quadrupole couplings of various elements lay typically 10% from the measured ones, and within 25% four times in five, though small ones can be far off."}, "notes": ["The gradients are for atoms at rest. Vzz is the tensor's principal value of largest size. A coupling is the size of eQVzz/h, for the isotope's tabulated quadrupole moment Q (Stone, IAEA, INDC(NDS)-0833, 2021). A site's number counts its element's sites in the structure's order. The gradients are calculated with harder PAW data than usual, which can change the gradients at elements other than Pa by about a tenth.", "Spin–orbit coupling is left out, which can move the gradients at and beside Ce and Pa. In our tests it moved some heavy elements' by next to nothing, and Bi's in Bi₂Se₃ by over half.", "The remaining notes are on the crystal's structure and ground state.", "Few compounds of Pa have been made, so a missing competing phase is likelier than usual.", "Where empty 5f levels set the gap, that in r²SCAN can be far narrower than a hybrid functional's, and we haven't tested it against measurement.", "With spin–orbit coupling a gap in r²SCAN is usually too narrow, so it needn't be nearer the real one than the gap without."], "structure": {"cell": {"a": 3.866, "c": 31.362}, "sites": [["Ce", "3a", 0, 0, 0], ["Pa", "6c", 0, 0, 0.4334], ["O", "3b", 0, 0, 0.5], ["O", "6c", 0, 0, 0.0737], ["O", "6c", 0, 0, 0.2212], ["O", "6c", 0, 0, 0.3588]], "relaxed_in": "r²SCAN", "starting_structure": "a calculated one from the Alexandria database"}, "values": {"sites": {"Ce": {"Vzz_1e21_V_per_m2": -5.6, "asymmetry": 0.0}, "Pa": {"Vzz_1e21_V_per_m2": 0.58, "asymmetry": 0.0, "Vzz_axis": "along c (towards a neighbouring O)"}, "O1": {"Vzz_1e21_V_per_m2": 1.6, "asymmetry": 0.0, "isotope": "17O", "quadrupole_coupling_size_MHz": 0.991, "highest_NQR_line_MHz": 0.297}, "O2": {"Vzz_1e21_V_per_m2": 1.15, "asymmetry": 0.0, "isotope": "17O", "quadrupole_coupling_size_MHz": 0.712, "highest_NQR_line_MHz": 0.214}, "O3": {"Vzz_1e21_V_per_m2": -1.5, "asymmetry": 0.0, "isotope": "17O", "quadrupole_coupling_size_MHz": 0.93, "highest_NQR_line_MHz": 0.279}, "O4": {"Vzz_1e21_V_per_m2": 0.063, "asymmetry": 0.0, "isotope": "17O", "quadrupole_coupling_size_MHz": 0.039, "highest_NQR_line_MHz": 0.012}}}, "ground_state": {"method": "r²SCAN", "program": "dft", "energy_above_hull_meV_per_atom": 0, "magnetic_order": "none"}, "run_times": {"this_property": ["r²SCAN single point with electric field gradients (10 atoms, 432 k-points, 800 eV cutoff): 70 s on 4 vCPUs (Intel Xeon)."]}}